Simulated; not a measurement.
{"formula": "NaY(BH4)4", "space_group": "Cmcm", "property": "Seebeck coefficient against doping and temperature", "of": {"carriers": "electrons"}, "method": {"name": "Boltzmann equation at a constant relaxation time, on HSE06's bands with spin–orbit coupling, as our own script fitted them to its levels and r²SCAN's", "program": "The DFT code and BoltzTraP2 26.3.1", "known_error": "In our only tests with gaps over 1 eV in r²SCAN, on three oxides and TiCoSb, whose gaps reach 2.2 eV, it fell short of all 14 measured coefficients, typically by a third. Our checks add no k-points between the lines that a note describes, so a value can occasionally be off by several times what they show, above all where many bands cross near an edge, as in a supercell."}, "notes": ["Each mass is that of one parabolic band with as many electrons and the same conductivity or Seebeck coefficient.", "The values without an axis are for grains of all orientations side by side.", "While one sign of carrier conducts, the coefficient depends on how the relaxation time changes with energy, and not on its length. The second set of values has scattering in proportion to the density of states, which in doped crystals missed measurements by more, nearly always falling short, and sometimes had the wrong sign.", "The highest power factor is sought among the dopings of 10¹⁷ to 10²¹ per cm³ that give the coefficient the carriers' own sign, and leave the Fermi level within 0.5 eV of the gap.", "Doping only moves the Fermi level in the static crystal's bands, which is crude at 10²¹ per cm³. Phonon drag and polarons are left out, and whether the crystal can be so doped or so heated isn't calculated.", "The remaining notes are on the crystal's structure and ground state.", "The gap in r²SCAN is typically 20 to 30% too narrow, by our tests."], "structure": {"cell": {"a": 8.393, "b": 12.166, "c": 9.037}, "sites": [["Na", "4a", 0, 0, 0], ["Y", "4c", 0, 0.3496, 0.25], ["B", "8f", 0, 0.2316, 0.0286], ["B", "8g", 0.2424, 0.466, 0.25], ["H", "8f", 0, 0.1766, 0.5813], ["H", "8f", 0, 0.3296, 0.5046], ["H", "8g", 0.1374, 0.0197, 0.25], ["H", "8g", 0.2284, 0.867, 0.25], ["H", "16h", 0.1184, 0.2151, 0.1066], ["H", "16h", 0.1601, 0.4858, 0.1405]], "relaxed_in": "r²SCAN", "starting_structure": "a calculated one from the Materials Project"}, "values": {"net_doping_per_cm3": [1e+18, 1e+19, 1e+20, 1e+21], "seebeck_coefficient_microvolt_per_K": {"300 K": [-550, -352, -162, -42], "600 K": [-629, -431, -236, -79], "900 K": [-678, -480, -284, -109]}, "seebeck_coefficient_with_scattering_by_density_of_states_microvolt_per_K": {"300 K": [-523, -325, -137, -4], "600 K": [-591, -393, -197, -27], "900 K": [-630, -431, -234, -51]}, "seebeck_coefficient_by_axis_microvolt_per_K": {"a": {"300 K": [-545, -347, -158, -38], "600 K": [-622, -424, -229, -70], "900 K": [-667, -469, -272, -93]}, "b": {"300 K": [-546, -349, -159, -32], "600 K": [-622, -424, -229, -65], "900 K": [-667, -469, -272, -95]}, "c": {"300 K": [null, null, null, null], "600 K": [-669, -471, -276, -119], "900 K": [-727, -529, -332, -152]}}, "conductivity_over_relaxation_time_1e18_per_ohm_m_s": {"300 K": [0.023, 0.23, 2.3, 20], "600 K": [0.023, 0.23, 2.2, 19], "900 K": [0.021, 0.21, 2.0, 17]}, "conductivity_over_relaxation_time_by_axis_1e18_per_ohm_m_s": {"a": {"300 K": [0.031, 0.31, 3.1, 24], "600 K": [0.029, 0.29, 2.8, 22], "900 K": [0.026, 0.25, 2.5, 19]}, "b": {"300 K": [0.031, 0.31, 3.0, 24], "600 K": [0.029, 0.29, 2.8, 22], "900 K": [0.025, 0.25, 2.5, 19]}, "c": {"300 K": [null, null, null, null], "600 K": [0.01, 0.1, 1.0, 13], "900 K": [0.011, 0.11, 1.2, 13]}}, "fermi_level_above_the_conduction_band_bottom_eV": {"300 K": [-0.11, -0.04, 0.03, 0.23], "600 K": [-0.26, -0.14, -0.01, 0.21], "900 K": [-0.44, -0.26, -0.07, 0.19]}, "conductivity_mass_in_electron_masses": {"300 K": [1.2, 1.2, 1.2, 1.4], "600 K": [1.2, 1.3, 1.3, 1.5], "900 K": [1.4, 1.4, 1.4, 1.6]}, "seebeck_mass_in_electron_masses": {"300 K": [1.5, 1.5, 1.5, 1.4], "600 K": [1.4, 1.4, 1.4, 1.4], "900 K": [1.4, 1.4, 1.4, 1.3]}, "highest_power_factor_over_relaxation_time_1e10_W_per_m_K2_s": {"300 K": 6.2, "600 K": 15, "900 K": 23}, "doping_at_that_power_factor_per_cm3": {"300 K": 1e+20, "600 K": 3e+20, "900 K": 5e+20}, "seebeck_coefficient_at_that_power_factor_microvolt_per_K": {"300 K": -148, "600 K": -150, "900 K": -162}, "gap_of_these_bands_eV": 7.05}, "ground_state": {"method": "r²SCAN", "program": "dft", "energy_above_hull_meV_per_atom": 15, "magnetic_order": "none"}, "notes_on_the_results": {"notes": ["The bands are r²SCAN's, corrected by a fit to HSE06's own levels at 46 k-points. Near the edges the fit misses a point that is left out of it by about 2 meV, on average.", "The bands have a gap of 7.05 eV, against a gap of 6.25 eV in r²SCAN with spin–orbit coupling.", "Within 0.3 eV of their bottom, the conduction bands have minima at the zone-boundary point k = (0, 1, 0) (one valley) and at Γ (one valley, 0.22 eV higher). Here k is in the reciprocal axes of the conventional cell. Valleys with a barrier of under 15 meV between them count as one. Where two bands cross, the interpolation can make the crossing look like a valley.", "The sums count the calculated bands' states within 1.2 eV of the band edges, with BoltzTraP2's limit on the Fermi function's argument (fd._FD_XMAX) set to 60. For the second set, our script finds the mean squared velocity at each energy in bins of 0.005 meV, on up to eight randomly shifted k-meshes.", "BoltzTraP2 interpolated the bands from 317 k-points that symmetry leaves distinct, and misses further points near the edges by about 1 meV. The crystal's lattice planes lie up to 9.0 Å apart, so each k-point near a band edge was put on a line of 12 across the zone, at right angles to those planes. As a check, the sums were repeated with lines of half as many, and with a Fourier series that is smoother from one line to the next, each time with other random shifts. That changes the given tables of Seebeck coefficients and conductivities by 5% or less, with a coefficient's size taken as at least 86 μV/K and at most 500. Any that it changes by over 5%, or doesn't give, is null, as is an axis's coefficient wherever its conductivity is. So is any mass or power factor that rests on one, or itself changes by over 10%, or whose best doping isn't settled."]}, "run_times": {"this_property": ["r²SCAN+SOC single point with band energies, 5 runs (44 atoms, 3×3×3 k-mesh): from 7 s (bands at 5 k-points) to 91 s (bands at 119 k-points) on 16 vCPUs, summing to 2.9 min.", "Gaussian-process model of a hybrid's correction to the bands, 3 runs: 1 to 3 s each on 4 vCPUs (AMD EPYC), summing to 6 s.", "HSE06+SOC single point with band energies, 2 runs (44 atoms, 8 k-points, light settings): 2.3 min (bands at 18 k-points) and 3.7 min (bands at 23 k-points) on 16 vCPUs.", "r²SCAN+SOC single point with band energies, 2 runs (44 atoms, 3×3×3 k-mesh): 2.5 min (bands at 102 k-points) and 4.1 min (bands at 101 k-points) on 16 vCPUs (Intel Xeon).", "BoltzTraP2, band interpolation and Boltzmann transport, 3 runs (44 atoms, 27 bands): from 29 s (191 irreducible k-points) to 36 s (317 irreducible k-points) on 4 vCPUs (AMD EPYC), summing to 98 s.", "BoltzTraP2, band interpolation and search for valleys (44 atoms, 27 bands, 120 irreducible k-points): 3 s on 4 vCPUs (AMD EPYC).", "Together these used 4.2 vCPU-hours."]}}